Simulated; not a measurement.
{"step": "CH3NH* → CH3N* + H*", "face": "C54-TiSi₂(111)", "about": "Part of a network of reactions for the thermal atomic layer deposition of TiSi2 on itself. The slab was cut from the crystal at rev-vdW-DF2's lattice (a = 4.805, b = 8.267, c = 8.541 Å), and is 6.9 Å thick, with its lowest 42% of atoms held and Si outermost. In rev-vdW-DF2 it had the lowest surface energy of 26 endings of 9 low-index faces that aren't polar, each in its smallest cell, at chemical potentials midway between those of the film's equilibria with its two neighbouring solids. In rev-vdW-DF2's tests of this slab with Cl, CO and an adatom, a finer k-mesh than the energies' moved an energy of adsorption by up to 0.01 eV (1.1%), a wider cell (where the site was the same) by 0.006 eV (0.5%), and more held layers by 0.04 eV (3.5%), where the percentages are of those energies' mean size. The film is taken to be this form of the crystal, though it may grow in another, or be amorphous.", "method": "Plane-wave PAW DFT in our DFT code. rev-vdW-DF2 made the structures and vibrations, from starts that learned potentials proposed, and r²SCAN+rVV10, optB88-vdW and RPBE are single points on those structures. optB88-vdW is close kin to rev-vdW-DF2, so their agreement shows little, and RPBE has no dispersion, so it binds large fragments too weakly. A star marks what is adsorbed. Each fragment is alone in its cell on a clean face, where a film that grows is crowded and rough. Energies are electronic, with no zero-point energy unless they say so. The slab is Ti24Si48, with its lowest 30 atoms held, in a cell of 1.36 nm² by 22.5 Å, with a dipole correction. Its k-mesh is 2×2 shifted for structures and 3×3 for energies, which are extrapolated from a Gaussian smearing of 0.2 eV. Each energy had a search for lower electronic states. rev-vdW-DF2's also tested for a magnet, and the other methods have spin only where it found one. Wavenumbers are with the slab held still, so by the reduced mass the stretch of a bond to one of its atoms is too low, by up to about half where that atom is much the lighter. Reactants and products are each at their lowest found, and apart, from runs that aren't among those timed here. Atoms count as bonded within 1.22 times the sum of their covalent radii plus 0.1 Å, and hollows of different stacking aren't told apart.", "search": "The learned potential PET-MAD began 18 scans and 40 guesses with the bonds half made, and refined the lowest, which it also tried at 24 other places. Another learned potential climbed from 32 copies of the lowest tops. DFT tried 2 of the lowest paths, and a lower one may exist. Moves between sites and conformers are taken to be faster than the step. One calculator jumped between all these structures, which is the likely cause of any warning on its trajectory's energy.", "known_errors": ["Against 15 barriers of small molecules on Ru, Rh, Ir and NiAl, derived from measurements (three are those of functionals that match molecular beams, one of them RPBE), the mean absolute error was 0.41 eV (46% of the mean size) in rev-vdW-DF2, 0.50 (55%) in r²SCAN+rVV10, 0.35 (39%) in optB88-vdW and 0.16 (18%) in RPBE. On average rev-vdW-DF2 put the 7 from the gas 0.56 eV (77%) too low, the 5 splittings on the surface 0.29 eV (31%) too low and the 3 recombinations 0.28 eV (22%) too high. In rev-vdW-DF2, 29 differences between them of over 0.2 eV (0.87 on average) were 58% off, and 86% had the right sign. So rev-vdW-DF2 missed our pass mark (0.2 eV and 25%, with differences under 50% off and 85% right in sign). RPBE met it. Trends between faces are barely tested. No measured case had a halogen, a precursor or a large ligand, or was on Mo or a silicide.", "A random 162 steps were searched again on PET-MAD alone, about three times as hard and from another seed. In rev-vdW-DF2 its top was over 0.1 eV lower (about 14% of a typical barrier) in 24, and that much higher in 11. Only 10 of the lower ones were converged saddles that lead to the products, and those were at most 0.5 eV lower.", "As a test of the program alone, VASP made r²SCAN+rVV10 single points on the same structures for 1099 steps of smaller fragments without spin. Its barriers differed from our DFT code's by a mean 0.004 eV (0.6% of their mean size), and by at most 0.03."], "outcome": "The top is a saddle that was converged on DFT's forces, with a negative curvature along its mode. DFT relaxations from its two sides gave the structures before and after it. Those could stop at 0.05 eV/Å, so either may be a shelf and no true minimum.", "top_above_the_reactants_eV": {"rev-vdW-DF2": 1.02, "r²SCAN+rVV10": 1.12, "optB88-vdW": 1.03, "RPBE": 1.1, "range": "0.10 eV, 9% of their mean size (0.10 eV without RPBE)"}, "reaction_energy_eV": {"rev-vdW-DF2": -0.06, "r²SCAN+rVV10": 0.01, "optB88-vdW": -0.09, "RPBE": 0.13, "range": "0.22 eV, of values near zero (0.10 eV without RPBE)", "signs": "differ, but only by RPBE's"}, "rates": {"about": "By transition-state theory, at kT/h over the highest in free energy of the top and the two sides, with no tunnelling, diffusion or count of equivalent paths. Where two fragments meet, a constant is per site, and is to be multiplied by both coverages. The adsorbate's atoms vibrate harmonically on a rigid slab, with imaginary modes and those under 50 cm⁻¹ raised to that, which understates the entropy of what is loosely bound.", "°C": [200, 300, 400], "forward": {"rev-vdW-DF2_zero_point_change_to_the_top_eV": -0.2, "rev-vdW-DF2_prefactor_over_the_top_at_300_°C_per_s": "9.4e+12", "log10_rate_constant_per_s": {"rev-vdW-DF2": [4.1, 5.7, 6.9], "r²SCAN+rVV10": [3.1, 4.9, 6.1], "optB88-vdW": [4.0, 5.7, 6.8], "RPBE": [3.3, 5.0, 6.3], "range": [1.0, 0.8, 0.8], "range_without_RPBE": [1.0, 0.8, 0.8]}}, "backward": {"rev-vdW-DF2_zero_point_change_to_the_top_eV": -0.07, "rev-vdW-DF2_prefactor_over_the_top_at_300_°C_per_s": "1.7e+13", "log10_rate_constant_per_s": {"rev-vdW-DF2": [2.3, 4.3, 5.7], "r²SCAN+rVV10": [2.1, 4.1, 5.5], "optB88-vdW": [1.9, 4.0, 5.4], "RPBE": [3.5, 5.2, 6.5], "range": [1.6, 1.2, 1.1], "range_without_RPBE": [0.4, 0.3, 0.3]}}}, "in_rev-vdW-DF2": {"apart": {"CH3NH*": "N to 1 Si and 1 Ti", "CH3N*": "N to 2 Si and 1 Ti", "H*": "H to 1 Si and 1 Ti"}, "along_the_path": {"before": {"eV_against_the_top_on_the_structures_mesh": -1.04, "parting_N5–H6_Å": 1.02, "bonded": "N to 1 Si and 1 Ti"}, "top": {"eV_against_the_top_on_the_structures_mesh": 0.0, "parting_N5–H6_Å": 1.48, "bonded": "N to 1 Si and 1 Ti; H to 1 Si and 1 Ti"}, "after": {"eV_against_the_top_on_the_structures_mesh": -0.59, "parting_N5–H6_Å": 2.47, "bonded": "N to 1 Si and 1 Ti; H to 1 Si and 1 Ti"}}, "at_the_top": {"bonds_to_the_slab_Å": {"N5–Si(s)": [1.71], "N5–Ti(s)": [2.15], "H6–Si(s)": [1.84], "H6–Ti(s)": [1.92]}, "own_bonds_Å": {"C1–H2": 1.11, "C1–H3": 1.1, "C1–H4": 1.1, "C1–N5": 1.46}, "bader_charge_e": -1.23, "bader_charges_e": {"C1": 0.35, "H2": 0.01, "H3": 0.01, "H4": 0.01, "N5": -1.56, "H6": -0.06}, "work_function_eV": {"clean": 4.68, "with_it": 4.42}, "d_band_centre_of_the_bonded_atoms_when_clean_eV": 1.13, "largest_move_of_a_slab_atom_Å": 0.52, "wavenumbers_cm-1": "1315i 98 151 173 252 338 545 813 1077 1095 1115 1312 1396 1426 1432 2887 2947 2978", "structure_Å": "C1 0.00 0.00 2.16; H2 -0.76 0.77 1.95; H3 0.90 0.52 2.54; H4 -0.38 -0.67 2.95; N5 0.34 -0.74 0.95; H6 1.78 -0.85 0.62; Ti(s) 1.06 0.07 -0.90; Si(s) -0.44 -2.03 0.15; Si(s) 3.00 -1.45 -0.61"}}, "run_times": ["a search for a fragment's poses with the learned potential PET-MAD (78 atoms): 123 s on 16 vCPUs (AMD EPYC).", "a search for a step's saddles with the learned potential PET-MAD (78 atoms): 1,147 s on 16 vCPUs (AMD EPYC).", "rev-vdW-DF2 search for a saddle and its ends in our DFT code, with the learned potential PET-MAD choosing the steps (78 atoms): 483 s on 16 vCPUs (AMD EPYC).", "rev-vdW-DF2 relaxation of a slab in our DFT code (72 atoms): 25 s on 16 vCPUs (AMD EPYC).", "rev-vdW-DF2 single point on a slab in our DFT code, with a search for lower electronic states, 3 runs (72 to 78 atoms): 15 to 237 s each on 16 vCPUs (AMD EPYC).", "r²SCAN+rVV10 single point on a slab in our DFT code, with a search for lower electronic states, 2 runs (72 to 78 atoms): 68 to 140 s each on 16 vCPUs (AMD EPYC).", "optB88-vdW single point on a slab in our DFT code, with a search for lower electronic states, 2 runs (72 to 78 atoms): 23 to 51 s each on 16 vCPUs (AMD EPYC).", "RPBE single point on a slab in our DFT code, with a search for lower electronic states, 2 runs (72 to 78 atoms): 31 to 43 s each on 16 vCPUs (AMD EPYC).", "searches for saddles and their ends with a learned potential, and not DFT (78 atoms): 23 s on one shared H100.", "rev-vdW-DF2 force constants of an adsorbate by finite differences in our DFT code (78 atoms): 581 s on 16 vCPUs (AMD EPYC)."]}